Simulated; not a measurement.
{"formula": "Cs3Bi2Cl9", "space_group": "P-3m1", "property": "Bader charges", "method": {"name": "r²SCAN+rVV10, with Bader's analysis of the density", "program": "our DFT code", "known_error": "In our tests on over 100 crystals, our DFT code's and VASP's mean charges of an element differed by 0.01 e in the median, and by about 0.3 e at most, in perchlorates, where our DFT code's match a calculation with all the electrons."}, "notes": ["Sites are numbered by element in the order of the structure's list, and are given only where an element's atoms differ by 0.05 e or more.", "A Bader charge is not an oxidation state: in a salt it's usually smaller, and in an alloy it also counts how the atoms share the space.", "Our own script averages the atoms' charges, and gives any maximum of the density on a bond between two like atoms of a non-metal or metalloid to those atoms.", "The values leave out spin–orbit coupling.", "The remaining notes are on the crystal's structure and ground state.", "Without spin–orbit coupling, the gap in r²SCAN+rVV10 of a compound of Pb, Bi or Po can be far wider than the real one, as it is in PbTe and Bi₂Te₃.", "With spin–orbit coupling a gap in r²SCAN+rVV10 is usually too narrow, so it needn't be nearer the real one than the gap without."], "structure": {"cell": {"a": 7.546, "c": 9.373}, "sites": [["Cs", "1a", 0, 0, 0], ["Cs", "2d", "1/3", "2/3", 0.339], ["Bi", "2d", "1/3", "2/3", 0.8084], ["Cl", "3e", 0.5, 0, 0], ["Cl", "6i", 0.1663, 0.8337, 0.661]], "relaxed_in": "r²SCAN+rVV10", "starting_structure": "a calculated one from the Materials Project"}, "values": {"mean_charges_e": {"Cs": 0.89, "Bi": 1.71, "Cl": -0.68}, "charges_of_unlike_sites_e": {"Cl1": -0.73, "Cl2": -0.65}, "mean_basin_volumes_Å3": {"Cs": 39.3, "Bi": 19.8, "Cl": 33.8}}, "ground_state": {"method": "r²SCAN+rVV10", "program": "our DFT code", "energy_above_hull_meV_per_atom": 0, "magnetic_order": "none"}, "notes_on_the_results": {"notes": ["The remaining notes are on the crystal's structure and ground state.", "The crystal's relaxation began in space group P321 with 14 atoms in the primitive cell, and ended within 0.03 Å of the higher symmetry of space group P-3m1."]}, "run_times": {"this_property": ["Our DFT code, r²SCAN+rVV10 single point with Bader charges (14 atoms, 100 k-points): 45 s on 4 vCPUs (AMD EPYC)."]}}